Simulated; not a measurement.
{"formula": "Ba3MnTa2O9", "space_group": "P-3m1", "property": "refractive index and optical absorption", "method": {"name": "r²SCAN+U by independent particles, moved to HSE06's gap, without excitons, local fields, phonons or spin–orbit coupling", "program": "dft", "known_error": "We have no test on magnets, and in our tests on 54 other crystals with direct gaps over 1.2 eV, it missed the refractive index measured below the gap by 3% on average."}, "notes": ["In a magnet one shift for all transitions is crude, and those within an ion's own shell, which colour many such crystals, are missing.", "Spin–orbit coupling, which is left out, narrows the band gap by an estimated 0.07 eV, and may move the onsets by as much.", "The onsets share the error of HSE06's gap. In our tests on 44 magnetic insulators of 3d metals, HSE06 missed the measured gap, mostly an edge of absorption, by 0.7 eV on average, and was usually too wide.", "The remaining notes are on the crystal's structure and ground state.", "In our tests on oxides of divalent Mn or Ni, the gap in r²SCAN with a U was mostly too narrow, by up to 1.8 eV.", "r²SCAN+U can choose the wrong magnetic order, or give one to a crystal that really has none."], "caution": "Some of these results are doubtful; see the notes after them.", "values": {"refractive_index_at_long_wavelengths": 2.07, "electronic_permittivity": 4.27, "refractive_index_at_589_nm": 2.11, "refractive_index_at_589_nm_by_polarisation": {"across c": 2.12, "along c": 2.1}, "birefringence_at_long_wavelengths": 0.015, "birefringence_at_589_nm": 0.016, "abbe_number": 33, "onset_of_direct_absorption_at_1_per_μm_eV": 3.96, "onset_above_band_gap_eV": 0.43, "onset_of_direct_absorption_at_10_per_μm_eV": 5.27, "direct_absorption_at_589_nm_per_μm": 0, "efficiency_of_an_ideal_solar_cell_0.5_μm_thick_by_direct_absorption_percent": 0.1}, "structure": {"cell": {"a": 5.827, "c": 7.175}, "sites": [["Ba", "1a", 0, 0, 0], ["Ba", "2d", "1/3", "2/3", 0.3375], ["Mn", "1b", 0, 0, 0.5], ["Ta", "2d", "1/3", "2/3", 0.8272], ["O", "3e", 0.5, 0, 0], ["O", "6i", 0.1741, 0.8259, 0.68]], "relaxed_in": "r²SCAN+U (U = 1.7 eV on Mn)", "starting_structure": "a calculated one from the Materials Project"}, "ground_state": {"method": "r²SCAN+U", "program": "dft", "energy_above_hull_meV_per_atom": 0, "magnetic_order": "antiferromagnetic"}, "notes_on_the_results": {"notes": ["Every transition is moved up by 0.94 eV, which makes the least direct gap 3.64 eV, as in HSE06. The band gap in HSE06 is 3.53 eV, and without phonons nothing is absorbed between the two.", "The transition across r²SCAN+U's least direct gap is forbidden or nearly so: its Kane energy 2|p|²/m is under 0.01 eV. The first transition at that point whose mean Kane energy is 1 eV or more lies 1.80 eV higher.", "Direct absorption that is under 1 per μm, but can still matter in a thick piece, begins at the least direct gap of 3.64 eV.", "Some polarisation reaches 1 per μm at 3.90 eV, and at 3.99 eV all of them do, a spread of 0.09 eV.", "Up to 11 eV, the mean ε₂, smoothed, has peaks of 6.0 at 7.2 eV and 5.6 at 9.4 eV.", "The order of its spins splits polarisations that the given structure makes alike, so the spread of the onsets is unsure, and the birefringence may owe something to that order."]}, "run_times": {"this_property": ["HSE06 single point with band energies (30 atoms, 18 k-points, bands at 8 k-points, spin-polarised): 63 s on 16 vCPUs (AMD EPYC).", "r²SCAN+U single point with independent-particle optics, 2 runs (30 atoms, 144 k-points, spin-polarised): 2.1 min (1 k-point for the optics, 108 empty bands) and 64 min (150 empty bands) on 16 vCPUs (AMD EPYC).", "Together these used 18 vCPU-hours."]}}